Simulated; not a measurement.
{"formula": "Ag2InGaSe4", "space_group": "I-4", "property": "point defect", "of": {"defect": "interstitial H"}, "method": {"name": "HSE06 supercell at one k-point, with the atoms held where r²SCAN+rVV10 left them after a search in PBEsol, and corrected for its size", "program": "VASP 6.6.1, with our DFT code for the band gap and the permittivities, and pydefect 0.10.1 for the correction", "known_error": "Hydrogen's levels were 0.09 eV from measured ones on average in eight semiconductors."}, "notes": ["Charges from +1 to −1 were calculated, in a supercell of 48 atoms whose images lie 11.1 Å apart. There, at one mean-value k-point, away from Γ, VASP relaxed nine defect structures with PBEsol, and then, with r²SCAN+rVV10, the best at each charge that the defect held. A relaxation stops, often at its first step in the second functional, once it is predicted to gain under 4 meV more in the first or 8 meV in the second, and that gain is counted. One that runs out of steps may have up to 50 meV left. The size correction (after Kumagai and Oba) uses a static permittivity of 10.7 to 11.0 by axis.", "Only its likeliest places were calculated, so a lower one may have been missed. Only the nearest neighbours are listed, so longer bonds may be left out.", "A shallow level's depth isn't the hybrid's own, since the model takes its mass and permittivity from the study in r²SCAN.", "The remaining notes are on the crystal's structure and ground state.", "r²SCAN+rVV10 puts Cu's and Ag's filled d levels too high, so such a compound's gap is typically 0.6 to 1.1 eV too narrow, and can close."], "structure": {"cell": {"a": 6.048, "c": 11.377}, "sites": [["Ag", "2a", 0, 0, 0], ["Ag", "2c", 0, 0.5, 0.25], ["In", "2b", 0, 0, 0.5], ["Ga", "2d", 0, 0.5, 0.75], ["Se", "8g", 0.2316, 0.2643, 0.6312]], "relaxed_in": "r²SCAN+rVV10", "starting_structure": "a calculated one from the Materials Project"}, "values": {"host_band_gap_eV": 1.18, "stable_charges": [1, 0], "transition_levels": [{"charges": "+1/0", "above_valence_band_eV": 1.17, "below_conduction_band_eV": 0.01, "kind": "shallow donor"}]}, "ground_state": {"method": "r²SCAN+rVV10", "program": "our DFT code", "energy_above_hull_meV_per_atom": 1, "magnetic_order": "none"}, "notes_on_the_results": {"notes": ["VASP then ran HSE06 on three of the defect's structures and on the perfect cell, with the atoms held. Those are the states that were stable in r²SCAN or might become so, and the hybrid hasn't tested any other charge. The valence-band top is the perfect cell's highest level, moved by r²SCAN's step from its k-point to the true top, and the gap of 1.2 eV is HSE06's by our DFT code.", "As the Fermi level rises through the gap, the defect's charge goes from +1 to 0. (+1/0) is shallow: no deeper state of its electron was found, and a hydrogen-like model with a calculated band mass of 0.1 free-electron masses binds it by roughly 0.012 eV. No negative state was found to be stable in the gap (though the crossing (+1/−1) lies only 0.18 eV inside the conduction band).", "Counting from the valence-band top, the study from r²SCAN+rVV10's energies, in the same gap, has (+1/−1) at 1.17 eV.", "At a charge of +1, it has 1 Se at 1.53 Å."]}, "run_times": {"this_property": ["Our DFT code, r²SCAN single point, 2 runs (8 atoms): 7 s (4×4×4 k-mesh) and 19 s (200 k-points) on 4 vCPUs (AMD EPYC).", "Our DFT code, r²SCAN single point with band energies, 2 runs (8 atoms, 5×5×5 k-mesh): 12 s (bands at 3 k-points) and 23 s (bands at 97 k-points) on 4 vCPUs (AMD EPYC).", "Our DFT code, HSE06 single point (8 atoms, 75 k-points): 30 s on 16 vCPUs (AMD EPYC).", "Our DFT code, r²SCAN single point with band energies (8 atoms, 5×5×5 k-mesh, bands at 4 k-points): 10 s on 4 vCPUs (AMD EPYC).", "Our DFT code, r²SCAN DFPT Γ-point phonons, permittivity and Born charges with their ground state (8 atoms, 200 k-points, further k-points of its own for the field's response): 5.1 min on 4 vCPUs (Intel Xeon 6975P-C).", "pydefect, finite-size charge corrections, 11 runs: 1 to 4 s each on 4 vCPUs, summing to 25 s.", "Its runs, timed or not, include those on the perfect crystal, and the semilocal search for the defect's structures."]}}